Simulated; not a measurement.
{"formula": "CaMg3Ga2", "space_group": "C2/m", "property": "plasma frequency and Fermi velocity", "method": {"name": "r²SCAN", "program": "The DFT code and BoltzTraP2 26.3.1", "known_error": "In our tests on 28 metals, its plasma frequencies missed the measured ones by 13% in the median and were mostly too high, most of all in the magnets Fe and FeSn, at 1.7 and 2.6 times the measured."}, "notes": ["BoltzTraP2 interpolated the bands from 13597 irreducible k-points. The sums over the Fermi surface are at 300 K, without spin–orbit coupling. The plasma frequency is Drude's, unscreened. All electrons are taken to have one mean free path λ, which isn't calculated. Correlations that make electrons heavier are left out."], "structure": {"cell": {"a": 16.164, "b": 4.494, "c": 8.456, "beta": 116.9}, "sites": [["Ca", "4i", 0.1451, 0, 0.0747], ["Mg", "4i", 0.0373, 0, 0.3617], ["Mg", "4i", 0.3175, 0, 0.5441], ["Mg", "4i", 0.3922, 0, 0.2814], ["Ga", "4i", 0.197, 0, 0.7017], ["Ga", "4i", 0.4824, 0, 0.8457]], "relaxed_in": "r²SCAN", "starting_structure": "a calculated one from the Alexandria database"}, "values": {"plasma_frequency_eV": 3.91, "rms_fermi_velocity_1e5_m_per_s": 6.16, "resistivity_times_mean_free_path_1e-16_ohm_m2": 20.8, "lowest_plasma_frequency_eV": 3.24, "highest_plasma_frequency_eV": 4.38, "resistivity_times_mean_free_path_along_best_axis_1e-16_ohm_m2": 16.8, "resistivity_times_mean_free_path_along_worst_axis_1e-16_ohm_m2": 27.6}, "ground_state": {"method": "r²SCAN", "program": "dft", "energy_above_hull_meV_per_atom": 26, "magnetic_order": "none"}, "notes_on_the_results": {"notes": ["The plasma frequency is 4.38 eV along b, 4.03 at 19° from a and 3.24 at 19° from the normal to the ab plane, with a root mean square of 3.91. On their own k-mesh, these sums have 0.35 states per eV and atom at the Fermi level.", "The resistivity times λ is 16.8 × 10⁻¹⁶ Ω m² along b, 20.8 at 3° from [10−1] and 27.6 at 23° from the normal to the ab plane, with a harmonic mean of 20.8.", "The remaining notes are on the crystal's structure and ground state.", "Another structure of this formula, one from Alexandria in space group Immm, lies 9 meV per atom below the crystal."]}, "run_times": {"this_property": ["r²SCAN single point with band energies, 17 runs (12 atoms, 200 k-points): from 11 s (bands at 221 k-points) to 63 s (bands at 2,295 k-points) on 16 vCPUs (AMD EPYC), summing to 10 min.", "BoltzTraP2, band interpolation and Boltzmann transport, 4 runs (12 atoms, 7 bands): from 4 s (85 irreducible k-points) to 14 s (1,690 irreducible k-points) on 4 vCPUs (Intel Xeon), summing to 29 s.", "BoltzTraP2, band interpolation and Boltzmann transport, 2 runs (12 atoms, 7 bands): 55 s (4,591 irreducible k-points) and 9.7 min (13,597 irreducible k-points) on 32 vCPUs (Intel Xeon).", "Together these used 8.3 vCPU-hours."]}}